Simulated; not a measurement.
{"material": "amorphous Si₃₅Al₃₄La₃₁ oxide", "family": "amorphous high-κ oxides", "design": {"base": "Al", "second": "La", "second_percent": 31, "third": "Si", "third_percent": 35, "fourth": null, "fourth_percent": 0, "nitrogen": 0}, "nominal_atomic_percent": {"Al": 12.71, "La": 11.59, "O": 62.62, "Si": 13.08}, "method": "One cell of this glass, which learned potentials quenched from the melt and DFT then relaxed. One cell's values scatter about the glass's. Springs kept the hot anions from pairing. So fast a quench leaves more disorder than a real glass has, and the composition may really crystallise or unmix. VASP then calculated the cells in r²SCAN+rVV10 at one k-point, without spin. A cell counts as relaxed if no force is over 0.15 eV/Å. A learned potential proposes how the ions follow a strain or a field, and directions in which it slides are pinned. That can leave one cell's modulus a fifth too high. The moduli are Voigt's averages, an upper bound. Neighbours are counted within 1.32 times the cation's usual distance to its three nearest anions, and their means are over the cations. The mean bond length averages each kind of bond's median. The formation energy is from the elements' crystals and molecules, whose runs had their own cutoff and k-meshes, with no correction. The electrons' responses are plain r²SCAN's. The spectrum is of independent electrons on a finer mesh, with the empty bands raised by HSE06's shift. Tauc's line is fitted where α is 30,000 to 200,000 per cm, and no gap is given where it ends well below the cells' lowest transitions. The index is at 633 nm, from ε∞ in a finite field, with that spectrum's dispersion.", "check_against_measurements": {"summary": "Against measurements on dense films and bulk glasses of oxides and oxynitrides, this method's mean error, and its root-mean-square error in a change, were: density 1% low and 5% (45 cases); Young's modulus 18% low and 21% (29 cases); index 1% high and 3% (34 cases); dielectric constant κ 3% low and 37% (76 cases); Tauc gap 13% low and 23% (31 cases, and 1 with no value). Over amorphous materials of all sorts, they were 1% high and 2% for 50 bond lengths, and 1% high and 13% for 53 coordination numbers. No formation energy or thermal conductivity was compared.", "properties": {"density": {"bar": "met", "least_change_taken_as_resolved": "12%"}, "Young's modulus": {"bar": "missed, with an error in a change of 21% (23% among films), against a bar of 11% and 64% for predicting no change", "least_change_taken_as_resolved": "26%"}, "refractive index": {"bar": "missed, with an error in a change of 4.1% among films, against a bar of 3.5% and 19% for predicting no change", "least_change_taken_as_resolved": "7%"}, "dielectric constant κ": {"bar": "missed, with an error in a change of 37% (45% among films), against a bar of 15% and 90% for predicting no change", "least_change_taken_as_resolved": "57%"}, "Tauc gap": {"bar": "missed, with an error in a change of 23%, against a bar of 9% and 39% for predicting no change", "least_change_taken_as_resolved": "26%"}, "mean bond length": {"bar": "missed, with an error in a change of 2.7% among films, against a bar of 2% and 22% for predicting no change", "least_change_taken_as_resolved": "4%"}, "mean coordination number": {"bar": "missed, with an error in a change of 13% (15% among films), against a bar of 10% and 69% for predicting no change", "least_change_taken_as_resolved": "17%"}}}, "atoms_in_the_cell": {"Al": 12, "La": 12, "O": 62, "Si": 13}, "density_g_per_cm3": 4.17, "youngs_modulus_gpa": 81.908, "mean_coordination": 5.081, "mean_bond_length_angstrom": 2.062, "formation_energy_ev_per_atom": -3.342, "static_dielectric_constant": 12.18, "refractive_index": 1.761, "tauc_gap_ev": 6.197, "bulk_modulus_gpa": 67.467, "shear_modulus_gpa": 31.56, "electronic_dielectric_constant": 3.046, "hse06_gap_between_levels_at_gamma_ev": 5.127, "failures": [], "structure_from_the_learned_potential": {"cubic_cell_side_angstrom": 11.011, "positions_angstrom": {"Al": [[4.032, 8.035, 9.265], [3.02, 10.769, 6.096], [10.167, 5.428, 9.667], [0.338, 2.786, 5.008], [6.418, 8.003, 7.929], [0.673, 6.614, 2.989], [3.118, 1.974, 3.626], [5.125, 10.853, 7.859], [8.255, 3.302, 9.903], [0.888, 3.762, 2.321], [4.893, 8.964, 5.362], [6.967, 5.765, 9.977]], "La": [[8.642, 4.401, 6.825], [3.857, 6.138, 1.54], [8.222, 8.53, 5.033], [5.623, 4.674, 4.607], [8.196, 4.078, 1.867], [4.631, 2.918, 9.602], [10.567, 0.326, 7.387], [6.294, 0.977, 4.278], [1.029, 8.368, 10.773], [10.87, 1.232, 0.765], [1.328, 7.956, 6.641], [1.566, 9.553, 3.439]], "O": [[8.153, 7.922, 7.653], [4.59, 4.48, 7.717], [5.581, 4.988, 2.482], [3.432, 7.045, 7.902], [10.144, 10.123, 0.146], [8.39, 1.975, 0.093], [3.611, 8.261, 2.795], [3.181, 9.005, 5.557], [1.587, 2.883, 3.76], [5.675, 9.468, 3.824], [7.534, 10.703, 0.857], [9.281, 6.478, 5.549], [10.701, 4.645, 8.09], [10.232, 1.431, 5.087], [7.066, 1.937, 2.292], [4.602, 2.627, 4.251], [1.286, 3.247, 0.648], [5.748, 1.538, 0.018], [6.079, 1.235, 8.24], [3.376, 4.558, 10.809], [1.7, 5.306, 2.455], [7.51, 7.091, 3.308], [10.328, 9.795, 5.039], [4.999, 10.646, 6.114], [8.141, 4.525, 4.276], [9.959, 7.193, 9.695], [7.126, 2.51, 6.129], [5.876, 8.108, 1.5], [8.458, 2.44, 8.342], [10.289, 3.076, 2.35], [1.404, 10.373, 6.649], [3.382, 7.59, 10.807], [4.019, 5.974, 5.56], [5.287, 9.264, 8.569], [3.412, 0.618, 10.39], [10.07, 5.871, 2.939], [10.543, 4.336, 5.109], [0.873, 5.598, 10.348], [4.593, 10.439, 1.593], [8.295, 10.849, 3.965], [5.88, 6.902, 9.198], [8.123, 0.136, 6.965], [0.885, 2.69, 6.718], [0.977, 7.416, 4.509], [8.319, 5.314, 8.889], [0.816, 7.929, 1.884], [7.434, 6.225, 0.63], [9.552, 4.168, 10.73], [10.477, 9.066, 8.103], [8.215, 9.168, 9.801], [6.647, 4.032, 10.256], [8.555, 8.432, 1.361], [3.213, 1.601, 1.913], [1.825, 3.441, 9.086], [6.069, 8.009, 6.194], [10.78, 0.149, 2.844], [2.033, 5.129, 7.033], [0.996, 0.509, 9.341], [2.828, 0.506, 4.529], [1.934, 10.448, 1.108], [3.432, 0.49, 7.875], [2.63, 9.36, 9.099]], "Si": [[7.078, 1.253, 0.807], [1.127, 3.964, 7.696], [8.625, 9.649, 0.306], [9.87, 0.102, 4.172], [9.222, 8.336, 8.8], [9.528, 5.398, 4.365], [3.646, 5.617, 7.083], [7.441, 1.515, 7.388], [7.353, 7.416, 1.752], [1.813, 4.291, 10.526], [2.486, 10.979, 9.167], [3.32, 0.285, 1.007], [4.922, 9.075, 2.402]]}}, "structure_relaxed_by_dft": {"cubic_cell_side_angstrom": 11.006, "positions_angstrom": {"Al": [[4.026, 8.043, 9.269], [3.027, 10.764, 6.096], [10.168, 5.422, 9.672], [0.326, 2.79, 5.001], [6.412, 8.005, 7.936], [0.671, 6.604, 2.997], [3.108, 1.961, 3.627], [5.129, 10.859, 7.859], [8.265, 3.308, 9.885], [0.896, 3.752, 2.319], [4.889, 8.953, 5.356], [6.952, 5.755, 9.982]], "La": [[8.633, 4.435, 6.832], [3.842, 6.15, 1.552], [8.221, 8.536, 5.038], [5.613, 4.659, 4.604], [8.204, 4.064, 1.849], [4.625, 2.912, 9.597], [10.56, 0.325, 7.365], [6.301, 0.979, 4.276], [1.028, 8.36, 10.77], [10.862, 1.232, 0.758], [1.33, 7.954, 6.655], [1.562, 9.542, 3.444]], "O": [[8.144, 7.884, 7.649], [4.59, 4.487, 7.723], [5.571, 5.002, 2.483], [3.419, 7.049, 7.914], [10.141, 10.122, 0.131], [8.383, 1.973, 0.079], [3.625, 8.265, 2.813], [3.176, 9.001, 5.559], [1.588, 2.881, 3.764], [5.683, 9.479, 3.829], [7.535, 10.694, 0.859], [9.255, 6.472, 5.542], [10.699, 4.646, 8.091], [10.223, 1.431, 5.086], [7.057, 1.935, 2.283], [4.596, 2.61, 4.252], [1.279, 3.25, 0.643], [5.73, 1.518, 0.013], [6.078, 1.253, 8.231], [3.382, 4.559, 10.82], [1.7, 5.297, 2.461], [7.52, 7.088, 3.311], [10.327, 9.794, 5.041], [4.997, 10.639, 6.113], [8.123, 4.513, 4.259], [9.958, 7.185, 9.692], [7.132, 2.522, 6.123], [5.886, 8.116, 1.498], [8.487, 2.43, 8.33], [10.29, 3.066, 2.367], [1.414, 10.371, 6.658], [3.38, 7.597, 10.812], [4.042, 5.99, 5.566], [5.279, 9.266, 8.571], [3.4, 0.621, 10.381], [10.064, 5.864, 2.931], [10.525, 4.335, 5.106], [0.882, 5.605, 10.34], [4.596, 10.446, 1.594], [8.291, 10.842, 3.953], [5.873, 6.9, 9.203], [8.109, 0.127, 6.953], [0.889, 2.693, 6.706], [0.964, 7.411, 4.516], [8.319, 5.288, 8.913], [0.837, 7.913, 1.888], [7.427, 6.211, 0.633], [9.565, 4.154, 10.737], [10.47, 9.05, 8.081], [8.208, 9.162, 9.784], [6.648, 4.018, 10.255], [8.565, 8.419, 1.353], [3.198, 1.61, 1.91], [1.84, 3.448, 9.076], [6.07, 8.013, 6.201], [10.786, 0.155, 2.838], [2.033, 5.14, 7.022], [0.979, 0.531, 9.332], [2.828, 0.49, 4.52], [1.938, 10.435, 1.108], [3.43, 0.492, 7.871], [2.61, 9.357, 9.102]], "Si": [[7.07, 1.246, 0.795], [1.13, 3.966, 7.685], [8.62, 9.639, 0.298], [9.868, 0.105, 4.165], [9.216, 8.32, 8.787], [9.507, 5.393, 4.355], [3.647, 5.626, 7.087], [7.447, 1.521, 7.382], [7.357, 7.407, 1.753], [1.82, 4.292, 10.52], [2.469, 10.983, 9.153], [3.318, 0.291, 1.003], [4.936, 9.084, 2.404]]}}, "run_times": ["melt and quench on the learned potential PET-MAD-S 1.6 (99 atoms): 8,271 s on 4 vCPUs (AMD EPYC).", "r²SCAN+rVV10 relaxation in VASP, 6 runs (99 atoms): 288 to 1,444 s each on 16 vCPUs (AMD EPYC, Intel Xeon).", "r²SCAN response to a field in VASP, 4 runs (99 atoms): 1,166 to 2,771 s each on 16 vCPUs (AMD EPYC, Intel Xeon).", "r²SCAN+rVV10 force constants in VASP, 4 runs (99 atoms): 640 to 1,504 s each on 16 vCPUs (AMD EPYC, Intel Xeon).", "r²SCAN+rVV10 elastic constants in VASP, 6 runs (99 atoms): 981 to 2,407 s each on 16 vCPUs (AMD EPYC, Intel Xeon).", "HSE06 levels in VASP, 4 runs (99 atoms): 160 to 325 s each on 16 vCPUs (AMD EPYC, Intel Xeon).", "r²SCAN optical spectrum in VASP, 4 runs (99 atoms): 709 to 937 s each on 16 vCPUs (AMD EPYC).", "melt and quench on the learned potential PET-MAD-S 1.6 (with VASP's single points, to correct its pressure), 5 runs (99 atoms): 7,376 to 8,951 s each on 4 vCPUs (AMD EPYC).", "r²SCAN response to a field in VASP (again, by damped steps, as the Born charges had missed their sum rule) (99 atoms): 2,907 s on 16 vCPUs (AMD EPYC)."]}